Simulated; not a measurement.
{"formula": "Ba2Rh3AuSn4", "space_group": "P-4m2", "property": "electric field gradients and quadrupole couplings", "method": {"name": "r²SCAN", "program": "dft", "known_error": "These runs use's own PAW data, which differ from the ground state's."}, "notes": ["The gradients are for atoms at rest. Vzz is the tensor's principal value of largest size. A coupling is the size of eQVzz/h, for the isotope's tabulated quadrupole moment Q (Stone, IAEA, INDC(NDS)-0833, 2021). A site's number counts its element's sites in the structure's order.", "Spin–orbit coupling is left out, which can move the gradients at and beside Au and Sn. In our tests it moved some heavy elements' by next to nothing, and Bi's in Bi₂Se₃ by over half."], "caution": "Some of these results are doubtful; see the notes after them.", "structure": {"cell": {"a": 4.759, "c": 10.625}, "sites": [["Ba", "2g", 0, 0.5, 0.2452], ["Rh", "1a", 0, 0, 0], ["Rh", "2g", 0, 0.5, 0.6212], ["Au", "1b", 0.5, 0.5, 0], ["Sn", "1c", 0.5, 0.5, 0.5], ["Sn", "1d", 0, 0, 0.5], ["Sn", "2g", 0, 0.5, 0.8728]], "relaxed_in": "r²SCAN", "starting_structure": "a calculated one from the Alexandria database"}, "values": {"sites": {"Ba": {"Vzz_1e21_V_per_m2": 1.97, "asymmetry": 0.49, "isotope": "137Ba", "quadrupole_coupling_size_MHz": 11.2, "highest_NQR_line_MHz": 5.84}, "Rh1": {"Vzz_1e21_V_per_m2": 4.61, "asymmetry": 0.0}, "Rh2": {"Vzz_1e21_V_per_m2": -2.65, "asymmetry": 0.27}, "Au": {"Vzz_1e21_V_per_m2": 14.2, "asymmetry": 0.0, "Vzz_axis": "along c", "isotope": "197Au", "quadrupole_coupling_size_MHz": 188, "highest_NQR_line_MHz": 93.8}, "Sn1": {"Vzz_1e21_V_per_m2": -6.45, "asymmetry": 0.0}, "Sn2": {"Vzz_1e21_V_per_m2": -7.52, "asymmetry": 0.0}, "Sn3": {"Vzz_1e21_V_per_m2": 5.55, "asymmetry": 0.9}}}, "ground_state": {"method": "r²SCAN", "program": "dft", "energy_above_hull_meV_per_atom": 62, "magnetic_order": "none"}, "notes_on_the_results": {"notes": ["By Löwdin's projections in the DFT code, Au's d orbitals hold 9.63 electrons, and dxy + dx²−y² − (dxz + dyz)/2 − dz² is −0.01, with z along the axis of Vzz. These counts move charge from anions to cations, so they compare only between sites with like neighbours, and to about 0.03 electron. A positive imbalance makes Vzz more positive, but uneven p orbitals, which aren't counted, often outweigh it.", "The gradient at Au is less sure than the known error says. Those of linear gold(I) were 11 to 38% too small, and those of square-planar gold(III) up to 1.9 mm/s off, most of all where the measured one is near zero.", "At Ba, Rh1, Rh2, Sn1, Sn2 and Sn3, a coarser mesh of k-points may change the gradient by up to a quarter, or by 0.04 × 10²¹ V/m² where it is small.", "Where the asymmetry is near 1, Vzz's sign and axis say little."]}, "run_times": {"this_property": ["r²SCAN single point with electric field gradients (10 atoms, 1,620 k-points): 79 s on 4 vCPUs (Intel Xeon).", "r²SCAN single point with electric field gradients on a coarser k-mesh as a check (10 atoms, 768 k-points): 38 s on 4 vCPUs (Intel Xeon).", "r²SCAN single point (10 atoms, 384 k-points): 51 s on 4 vCPUs (AMD EPYC).", "Together these used 11 vCPU-minutes."]}}